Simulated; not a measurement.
{"title": "On α-AlF₃(01-12) with one added AlF₃ unit, one Al atom takes 3 acnac in exchange for the surface's halide", "sort": "ligand exchange", "process": "A model of a step in thermal atomic layer etching. Materials and reagents are varied systematically, so this pair needn't be a known or workable etch.", "surface": "α-AlF₃(01-12) with one added AlF₃ unit. The reacting atom is the added Al. It starts with 5 F as neighbours, of which 1 F is terminal.", "notation": "Each energy is that of its equation's right side less the left, so it's negative where energy is released. What isn't in square brackets is a gas. acnac is 4-iminopent-2-en-2-olate.", "series": [{"series": "On fluorides and fluorinated surfaces, a metal atom takes 3 acnac in exchange for the surface's halide", "what_changes": "the surface", "here": "α-AlF₃(01-12) with one added AlF₃ unit"}, {"series": "On surfaces of AlF₃, a metal atom takes 3 acnac in exchange for the surface's halide", "what_changes": "the face or the site", "here": "α-AlF₃(01-12) with one added AlF₃ unit"}, {"series": "On α-AlF₃(01-12) with one added AlF₃ unit, one Al atom takes 3 of an anionic ligand in exchange for the surface's halide", "what_changes": "the ligand", "here": "acnac"}, {"series": "On α-AlF₃(01-12) with one added AlF₃ unit, one Al atom takes one acnac after another", "what_changes": "their number", "here": 3}, {"series": "On fluorides and fluorinated surfaces, a metal atom takes as many acnac as its valence", "what_changes": "the surface", "here": "α-AlF₃(01-12) with one added AlF₃ unit"}], "method": {"slab": "The slab was cut from the crystal, at r²SCAN+rVV10's lattice, as a stoichiometric and nonpolar one whose ending the learned potential PET-MAD chose. Both its sides were relaxed in r²SCAN+rVV10 before its lowest atoms were held. One formula unit was then put on top, in the lowest place that the potential found, as a model of a rough surface. For this record DFT relaxed all but the 56 held atoms of the slab's 196 (Al₄₉F₁₄₇), in a periodic cell of 13.87 by 13.87 Å at 88° (1.92 nm²) that is 32.5 Å high.", "dft": "Plane-wave PAW DFT in our DFT code, with a cutoff of 570 eV (around which the plane waves fade out), the Γ point alone, Gaussian smearing of 0.02 eV and a dipole correction. Each gas is one molecule in a box, at the same cutoff. Structures were converged on r²SCAN+rVV10's own forces, to 0.03 eV/Å unless a doubt says otherwise, by our optimiser, in which a learned potential only chooses the next point. Each energy is then a single point with a search for lower electronic states, magnetic ones included. The values in HSE06-D3(BJ), rev-vdW-DF2, RPBE and ωB97M-V are such single points on r²SCAN+rVV10's structures, and not those methods' own minima or saddles. RPBE has no dispersion term, so can put a state that dispersion binds, as it does a large adsorbed molecule, far too high.", "search": "Each changed surface was searched with the potential PET-MAD-S 1.6, learned from r²SCAN without spin, with D3(BJ) added, in 432 to 528 relaxations from random starts, short hot dynamics, ligands placed anew and hops of anions. Only forms in which every ligand is whole and bonded to the reacting atom, and no other metal atom has moved by over 1.6 Å, were counted. Those counts include a deeper search, from new starts and with more moves of anions, for the surface with 2 acnac on its Al atom and 2 F fewer, the surface with 3 acnac on its Al atom and 3 F fewer and the surface without its Al atom and 3 F. The vacancy was also searched without the limit on moves, which gained 0.1 eV at most. More starts were then made from these states' forms and their relatives' (with other ligands, or more or fewer, on this slab or a like one), and most were first relaxed and ranked with a second learned potential. Such a start led DFT to the given form of [the surface with 2 acnac on its Al atom and 2 F fewer]. This record's counts and times leave out that ranking, and the starts that weren't kept. Molecules' shapes and spins were searched with the learned potential OrbMol-v2. DFT relaxed the lowest one or few of each, and its own lowest is given. A lower form may exist.", "crystal": "The bulk crystal is AlF₃ in the space group R-3c, relaxed in r²SCAN+rVV10, with a 5×5×5 mesh of k-points."}, "known_errors": ["This sort missed our check against the temperatures at which chlorosilanes and TiCl₄ begin to etch fluoride powders, which tests only an order. Over 17 cases, the energy of an atom's whole removal from one flat face in r²SCAN+rVV10 put 28 of 38 like pairs (74%) in the measured order, where the mark was 75% and chance gives 50%. Those cases rest on seven slabs, and no other ligand or sort of surface was tested.", "A search with twice the effort and another seed led DFT to a form of one of the changed surfaces over 0.1 eV lower in 11 of 46 repeated cases (by up to 1.33 eV). Those repeats were made without any deeper search. On halides, slabs with 1.5 to 2.1 times the atoms changed 12 cases' energies by 0.076 eV on average (2.1% of their mean size), and by at most 0.22. VASP, on the same structures and where it found the same total moments, changed 26 cases' energies by 0.035 eV on average (1.3% of their mean size), and by at most 0.18. A finer k-mesh changed 24 cases' energies by 0.007 eV on average (0.2% of their mean size), and by at most 0.08.", "With two or more ligands on the atom, one search alone can miss a far lower form. ", "Molecules and crystals passed our check of the changes between like cases, against measured or tabulated enthalpies, which include the vibrations that these energies lack. r²SCAN+rVV10's mean errors, with their shares of the enthalpies' mean size, were 0.17 eV (5%) for 19 sublimations of halides, 0.10 eV (9%) for 13 gaseous dimers and adducts, 0.31 eV (33%) for 9 gas reactions that each exchange two to four F for Cl (half of it from InF₃ alone) and 0.33 eV (35%) for 4 reactions that form gaseous acetylacetonates. In the first two groups its values mostly lie above the enthalpies. On r²SCAN+rVV10's structures the four shares were 4, 8, 50 and 52% in HSE06-D3(BJ); 11, 10, 39 and 46% in rev-vdW-DF2; 43, 42, 41 and 53% in RPBE; 4, 5, 35 and 24% in ωB97M-V.", "Energies are electronic ones, extrapolated to no smearing, with no zero-point, thermal or entropy terms and no spin–orbit coupling. They hold for this slab and coverage, and the slab's size wasn't varied for this case.", "These are differences between minima. No barrier was calculated, nor any decomposition of the ligands, and each gas is the one written molecule, though some would condense or form larger ones."], "doubts": ["Some of these results are doubtful; see the notes after them."], "values": [{"quantity": "energy to take up the last ligand from its acid", "definition": "[the surface with 2 acnac on its Al atom and 2 F fewer] + Hacnac → [the surface with 3 acnac on its Al atom and 3 F fewer] + HF", "eV": {"r²SCAN+rVV10": 0.02, "HSE06-D3(BJ)": 0.05, "rev-vdW-DF2": 0.17, "RPBE": 1.53, "ωB97M-V": -0.2}, "agreement": "The 4 methods with dispersion disagree on the sign, and span 0.37 eV."}, {"quantity": "energy for the atom to leave with its ligands", "definition": "[the surface with 3 acnac on its Al atom and 3 F fewer] → [the surface without its Al atom and 3 F] + Al(acnac)₃", "eV": {"r²SCAN+rVV10": 4.46, "HSE06-D3(BJ)": 4.17, "rev-vdW-DF2": 3.74, "RPBE": 0.66, "ωB97M-V": 4.55}, "agreement": "The 4 methods with dispersion agree on the sign, and span 0.81 eV, or 18% of r²SCAN+rVV10's value. RPBE, without dispersion, has the same sign as r²SCAN+rVV10."}, {"quantity": "energy for the atom to leave as its plain halide", "definition": "[the starting surface] → [the surface without its Al atom and 3 F] + AlF₃", "eV": {"r²SCAN+rVV10": 3.51, "HSE06-D3(BJ)": 3.19, "rev-vdW-DF2": 2.85, "RPBE": 1.82, "ωB97M-V": 3.32}, "agreement": "The 4 methods with dispersion agree on the sign, and span 0.66 eV, or 19% of r²SCAN+rVV10's value. RPBE, without dispersion, has the same sign as r²SCAN+rVV10."}, {"quantity": "energy of the whole removal from this site", "definition": "[the starting surface] + 3 Hacnac → [the surface without its Al atom and 3 F] + Al(acnac)₃ + 3 HF", "eV": {"r²SCAN+rVV10": 3.08, "HSE06-D3(BJ)": 2.74, "rev-vdW-DF2": 2.66, "RPBE": 2.38, "ωB97M-V": 2.82}, "agreement": "The 4 methods with dispersion agree on the sign, and span 0.42 eV, or 14% of r²SCAN+rVV10's value. RPBE, without dispersion, has the same sign as r²SCAN+rVV10."}, {"quantity": "energy of the whole removal from the bulk crystal", "definition": "[one Al atom's share of the bulk crystal] + 3 Hacnac → Al(acnac)₃ + 3 HF", "eV": {"r²SCAN+rVV10": 3.0, "HSE06-D3(BJ)": 2.68, "rev-vdW-DF2": 2.64, "RPBE": 2.38, "ωB97M-V": 2.76}, "agreement": "The 4 methods with dispersion agree on the sign, and span 0.36 eV, or 12% of r²SCAN+rVV10's value. RPBE, without dispersion, has the same sign as r²SCAN+rVV10."}], "notes": ["In the search for the surface with 3 acnac on its Al atom and 3 F fewer, the learned potential met a form 0.41 eV below its own lowest, in which a ligand was no longer bonded to the reacting atom, and which DFT didn't calculate. That form was passed over, so the state may be metastable."], "states": {"about": "All of these are r²SCAN+rVV10's, unless a key names another method. An atom's number is its place in the cell, and a bonded neighbour is any atom within about 1.3 times the sum of the covalent radii. A slab's gap and edges are those of the whole thin slab at its k-points, surface states and underside included, so they aren't the material's own. Where a molecule has no bound empty level, its LUMO is a state of its box. The dipole is the whole cell's, and is positive where its positive end is on top. Numbers differ from state to state. Positions are those of the reacting atom, its ligands and their bonded neighbours, or of the atoms around a vacancy, with the vacuum along +z.", "each": [{"state": "the starting surface", "formula": "Al₄₉F₁₄₇", "bonded_neighbours_Å": {"Al193": "F195 1.63, F181 1.83, F196 1.84, F194 1.84, F183 1.85"}, "bonds_that_tie_it_to_the_surface_Å": {"Al193": [1.83, 1.84, 1.84, 1.85]}, "bader_charges_e": {"Al193": 2.64}, "gap_eV": {"r²SCAN+rVV10": 6.67, "HSE06-D3(BJ)": 8.11}, "band_edges_from_the_vacuum_eV": {"r²SCAN+rVV10": {"highest_filled": -9.94, "lowest_empty": -3.27}, "HSE06-D3(BJ)": {"highest_filled": -11.13, "lowest_empty": -3.02}}, "dipole_e_Å": 0.18, "positions_Å": "F181 3.50 0.83 16.38; F183 1.04 3.36 16.57; Al193 2.30 2.06 16.99; F194 1.07 0.82 16.41; F195 2.34 2.02 18.61; F196 3.59 3.25 16.41"}, {"state": "the surface with 2 acnac on its Al atom and 2 F fewer", "formula": "Al₄₉C₁₀H₁₆N₂O₂F₁₄₅", "other_starts_relaxed_by_dft_lie_higher_by_eV": [0.3, 0.41, 0.75, 0.87], "bonded_neighbours_Å": {"Al192": "F181 1.79, F193 1.91, O210 1.81, N216 1.87, N201 1.89"}, "bonds_that_tie_it_to_the_surface_Å": {"Al192": [1.79, 1.91]}, "ligands'_bonds_to_metal_atoms_Å": ["acnac: O195–Al45 1.80, N201–Al192 1.89", "acnac: O210–Al192 1.81, N216–Al192 1.87"], "rise_from_its_starting_place_Å": 0.74, "bader_charges_e": {"Al192": 2.59, "O195": -1.38, "N201": -1.49, "O210": -1.37, "N216": -1.51, "sum over the ligands": -1.58}, "gap_eV": {"r²SCAN+rVV10": 3.5, "HSE06-D3(BJ)": 4.33}, "dipole_e_Å": 1.93}, {"state": "the surface with 3 acnac on its Al atom and 3 F fewer", "formula": "Al₄₉C₁₅H₂₄N₃O₃F₁₄₄", "other_starts_relaxed_by_dft_lie_higher_by_eV": [1.25], "bonded_neighbours_Å": {"Al193": "O194 1.78, O224 1.83, O209 1.89, F181 1.81, N230 1.92"}, "bonds_that_tie_it_to_the_surface_Å": {"Al193": [1.81]}, "ligands'_bonds_to_metal_atoms_Å": ["acnac: O194–Al193 1.78, N200–Al42 1.93", "acnac: O209–Al35 1.92, O209–Al193 1.89, N215–Al34 1.97", "acnac: O224–Al193 1.83, N230–Al193 1.92"], "rise_from_its_starting_place_Å": 0.74, "bader_charges_e": {"Al193": 2.6, "O194": -1.38, "N200": -1.45, "O209": -1.44, "N215": -1.41, "O224": -1.37, "N230": -1.46, "sum over the ligands": -2.42}, "gap_eV": {"r²SCAN+rVV10": 2.69, "HSE06-D3(BJ)": 3.57}, "band_edges_from_the_vacuum_eV": {"r²SCAN+rVV10": {"highest_filled": -5.06, "lowest_empty": -2.37}, "HSE06-D3(BJ)": {"highest_filled": -5.53, "lowest_empty": -1.96}}, "dipole_e_Å": 2.81, "positions_Å": "Al34 4.00 3.83 14.75; Al35 3.89 0.39 14.80; Al42 3.73 -3.09 14.85; F181 0.90 0.29 16.44; Al193 2.17 0.32 17.73; O194 2.25 -1.46 17.56; C195 1.85 -2.46 18.29; C196 0.67 -2.22 19.17; C197 2.53 -3.65 18.34; C198 3.81 -3.91 17.79; C199 4.70 -4.79 18.63; N200 4.29 -3.44 16.67; H201 0.29 -3.14 19.61; H202 0.95 -1.53 19.97; H203 -0.13 -1.77 18.58; H204 2.18 -4.36 19.08; H205 4.26 -5.79 18.65; H206 5.70 -4.86 18.21; H207 4.76 -4.42 19.65; H208 5.29 -3.63 16.64; O209 3.67 0.76 16.68; C210 4.84 0.86 17.42; C211 5.43 -0.43 17.86; C212 5.38 2.04 17.79; C213 4.89 3.40 17.69; C214 5.23 4.25 18.88; N215 4.25 3.92 16.70; H216 6.43 -0.29 18.28; H217 4.79 -0.89 18.61; H218 5.49 -1.15 17.04; H219 6.25 1.95 18.43; H220 6.31 4.42 18.85; H221 4.73 5.21 18.83; H222 4.99 3.74 19.81; H223 3.99 4.88 16.93; O224 2.89 0.16 19.40; C225 3.03 1.00 20.38; C226 3.84 0.50 21.53; C227 2.48 2.26 20.37; C228 1.70 2.75 19.30; C229 1.10 4.11 19.44; N230 1.47 2.03 18.21; H231 3.89 1.22 22.34; H232 3.40 -0.44 21.90; H233 4.84 0.26 21.18; H234 2.63 2.91 21.23; H235 1.81 4.79 19.92; H236 0.77 4.51 18.49; H237 0.23 4.05 20.10; H238 0.90 2.55 17.54"}, {"state": "Hacnac", "formula": "C₅H₉NO", "bonded_neighbours_Å": {"H1": "N8 1.02"}, "bader_charges_e": {"H1": 0.51, "O2": -1.21, "N8": -1.28}}, {"state": "HF", "formula": "HF", "bonded_neighbours_Å": {"H1": "F2 0.92"}, "bader_charges_e": {"H1": 0.72, "F2": -0.72}}, {"state": "the surface without its Al atom and 3 F", "formula": "Al₄₈F₁₄₄", "bonded_neighbours_Å": {"F180": "Al35 1.66", "F192": "Al45 1.66", "Al45": "F192 1.66, F173 1.84, F169 1.84, F182 1.85, F174 1.86, F168 1.90", "Al34": "F150 1.73, F173 1.76, F149 1.76, F148 1.76, F152 1.76", "Al47": "F146 1.73, F65 1.75, F169 1.76, F145 1.76, F175 1.76", "F182": "Al16 1.76, Al45 1.85", "Al16": "F101 1.73, F102 1.75, F100 1.76, F182 1.76, F103 1.76"}, "gap_eV": {"r²SCAN+rVV10": 6.76, "HSE06-D3(BJ)": 8.2}, "dipole_e_Å": 0.0, "positions_Å": "Al16 -2.95 3.88 14.53; Al34 3.98 3.88 14.53; Al45 0.55 3.86 14.92; Al47 0.38 0.41 14.53; F180 3.59 0.81 16.50; F182 -1.21 4.09 14.41; F192 0.24 4.27 16.49"}, {"state": "Al(acnac)₃", "formula": "AlC₁₅H₂₄N₃O₃", "other_starts_relaxed_by_dft_lie_higher_by_eV": [0.06], "bonded_neighbours_Å": {"Al1": "O2 1.88, O32 1.88, O17 1.90, N38 1.97, N8 1.98, N23 1.99"}, "bader_charges_e": {"Al1": 2.59, "O2": -1.34, "N8": -1.38, "O17": -1.34, "N23": -1.38, "O32": -1.35, "N38": -1.38}, "homo_lumo_gap_eV": {"r²SCAN+rVV10": 3.39, "HSE06-D3(BJ)": 4.18}, "positions_Å": "Al1 9.86 10.16 11.06; O2 9.74 11.06 9.42; C3 9.41 10.64 8.26; C4 9.66 11.60 7.13; C5 8.83 9.40 8.00; C6 8.50 8.49 9.02; C7 7.75 7.25 8.62; N8 8.79 8.70 10.28; H9 9.34 11.21 6.17; H10 9.14 12.54 7.34; H11 10.73 11.83 7.09; H12 8.58 9.15 6.98; H13 8.22 6.77 7.76; H14 7.69 6.53 9.44; H15 6.73 7.51 8.32; H16 8.46 7.96 10.89; O17 11.48 9.35 10.50; C18 12.00 8.23 10.86; C19 13.07 7.70 9.96; C20 11.64 7.54 12.01; C21 10.72 8.03 12.96; C22 10.60 7.30 14.26; N23 10.00 9.10 12.74; H24 13.86 8.44 9.86; H25 13.50 6.77 10.32; H26 12.66 7.54 8.96; H27 12.17 6.62 12.24; H28 11.52 7.43 14.85; H29 9.76 7.65 14.85; H30 10.49 6.22 14.09; H31 9.40 9.36 13.52; O32 8.32 10.99 11.76; C33 8.13 12.21 12.10; C34 6.69 12.59 12.32; C35 9.13 13.14 12.29; C36 10.51 12.84 12.14; C37 11.49 13.94 12.44; N38 10.93 11.67 11.75; H39 6.14 12.43 11.39; H40 6.58 13.62 12.64; H41 6.25 11.93 13.07; H42 8.86 14.14 12.59; H43 11.31 14.36 13.43; H44 12.52 13.58 12.39; H45 11.37 14.75 11.72; H46 11.94 11.60 11.69"}, {"state": "AlF₃", "formula": "AlF₃", "bonded_neighbours_Å": {"Al1": "F4 1.63, F3 1.63, F2 1.63"}, "bader_charges_e": {"Al1": 2.6, "F4": -0.87}}]}, "notes_on_the_results": {"doubts": ["In the surface with 3 acnac on its Al atom and 3 F fewer the ligands come within 2.9 Å of their periodic images, so its energy is that of a crowded layer."]}, "run_times": ["r²SCAN+rVV10 relaxation in our DFT code, with the learned potential PET-MAD choosing the steps, 13 runs (192 to 238 atoms): 95 to 519 s each on 16 vCPUs (AMD EPYC, Intel Xeon, Intel Xeon 6975P-C).", "r²SCAN+rVV10 single point in our DFT code, with a search for lower electronic states, 13 runs (192 to 238 atoms): 101 to 495 s each on 16 vCPUs (AMD EPYC, AMD EPYC 9755, Intel Xeon, Intel Xeon 6975P-C).", "search for low forms with the learned potential PET-MAD and D3(BJ), 9 runs (192 to 238 atoms): 3,678 to 11,901 s each on 16 vCPUs (AMD EPYC).", "search for low forms with the learned potential PET-MAD and D3(BJ) (196 atoms): 4,768 s on 32 vCPUs (AMD EPYC).", "rev-vdW-DF2 single point in our DFT code, with a search for lower electronic states, 5 runs (192 to 238 atoms): 75 to 183 s each on 16 vCPUs (AMD EPYC, AMD EPYC 9755, Intel Xeon 6975P-C).", "RPBE single point in our DFT code, with a search for lower electronic states, 5 runs (192 to 238 atoms): 63 to 255 s each on 16 vCPUs (AMD EPYC, AMD EPYC 9755, Intel Xeon, Intel Xeon Platinum 8259CL).", "HSE06-D3(BJ) single point in our DFT code, with a search for lower electronic states (196 atoms): 17 s on one H200.", "ωB97M-V single point in our DFT code, with a search for lower electronic states (196 atoms): 52 s on one H200.", "HSE06-D3(BJ) single point in our DFT code, with a search for lower electronic states, 2 runs (224 to 238 atoms): 29 to 43 s each on one H100.", "ωB97M-V single point in our DFT code, with a search for lower electronic states, 2 runs (224 to 238 atoms): 62 to 65 s each on one H100.", "search for a molecule's low forms with the learned potential OrbMol-v2, 4 runs (2 to 46 atoms): 16 to 513 s each on 8 vCPUs (AMD EPYC, Intel Xeon).", "r²SCAN+rVV10 relaxation of a molecule in our DFT code, with the learned potential OrbMol-v2 choosing the steps, 5 runs (2 to 46 atoms): 12 to 288 s each on 16 vCPUs (AMD EPYC, Intel Xeon).", "r²SCAN+rVV10 single point of a molecule in our DFT code, with a search for lower electronic states, 3 runs (2 to 16 atoms): 29 to 53 s each on 8 vCPUs (AMD EPYC).", "rev-vdW-DF2 single point of a molecule in our DFT code, with a search for lower electronic states, 3 runs (2 to 16 atoms): 18 to 33 s each on 8 vCPUs (AMD EPYC).", "RPBE single point of a molecule in our DFT code, with a search for lower electronic states, 3 runs (2 to 16 atoms): 9 to 18 s each on 8 vCPUs (AMD EPYC).", "HSE06-D3(BJ) single point of a molecule in our DFT code, with a search for lower electronic states (16 atoms): 19 s on one H200.", "ωB97M-V single point of a molecule in our DFT code, with a search for lower electronic states (16 atoms): 20 s on one H200.", "HSE06-D3(BJ) single point of a molecule in our DFT code, with a search for lower electronic states, 2 runs (2 to 4 atoms): 19 to 20 s each on 8 vCPUs (AMD EPYC).", "ωB97M-V single point of a molecule in our DFT code, with a search for lower electronic states, 2 runs (2 to 4 atoms): 63 to 66 s each on 8 vCPUs (AMD EPYC).", "HSE06-D3(BJ) single point in our DFT code, with a search for lower electronic states, 2 runs (192 atoms): 418 to 428 s each on 16 vCPUs (AMD EPYC).", "ωB97M-V single point in our DFT code, with a search for lower electronic states, 2 runs (192 atoms): 1,727 to 2,219 s each on 16 vCPUs (AMD EPYC).", "r²SCAN+rVV10 single point of a molecule in our DFT code, with a search for lower electronic states, 2 runs (46 atoms): 112 to 119 s each on 16 vCPUs (AMD EPYC, Intel Xeon).", "rev-vdW-DF2 single point of a molecule in our DFT code, with a search for lower electronic states (46 atoms): 40 s on 16 vCPUs (AMD EPYC).", "RPBE single point of a molecule in our DFT code, with a search for lower electronic states (46 atoms): 40 s on 16 vCPUs (Intel Xeon).", "HSE06-D3(BJ) single point of a molecule in our DFT code, with a search for lower electronic states (46 atoms): 141 s on 16 vCPUs (AMD EPYC).", "a run of our DFT code that needed more memory (46 atoms): 83 s on 16 vCPUs (Intel Xeon).", "ωB97M-V single point of a molecule in our DFT code, with a search for lower electronic states (46 atoms): 487 s on 32 vCPUs (AMD EPYC 9755).", "r²SCAN+rVV10 single point of the bulk crystal in our DFT code, with a search for lower electronic states (8 atoms): 4 s on 16 vCPUs (AMD EPYC).", "rev-vdW-DF2 single point of the bulk crystal in our DFT code, with a search for lower electronic states (8 atoms): 4 s on 16 vCPUs (AMD EPYC).", "RPBE single point of the bulk crystal in our DFT code, with a search for lower electronic states (8 atoms): 3 s on 16 vCPUs (AMD EPYC).", "HSE06-D3(BJ) single point of the bulk crystal in our DFT code, with a search for lower electronic states (8 atoms): 42 s on 16 vCPUs (AMD EPYC).", "ωB97M-V single point of the bulk crystal in our DFT code, with a search for lower electronic states (8 atoms): 23 s on one H200."]}